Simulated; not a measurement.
{"formula": "BaY4Si5O17", "space_group": "P2_1/m", "property": "point defect", "of": {"defect": "Ba vacancy"}, "method": {"name": "HSE06 supercell at one k-point, with the atoms held where r²SCAN left them after a search in PBEsol, and corrected for its size", "program": "VASP 6.6.1, with our DFT code for the band gap and the permittivities, and pydefect 0.10.1 for the correction", "known_error": "This sort of defect wasn't checked systematically, but donors' levels deeper than 0.1 eV were 0.3 eV from measured ones on average, and anion vacancies' 0.5 eV; it binds localised holes less deeply than our study in r²SCAN, by up to 2 eV in the widest gaps."}, "notes": ["Charges from +2 to −2 were calculated, in a supercell of 162 atoms whose images lie 10.0 Å apart. There, at one mean-value k-point, away from Γ, VASP relaxed 44 defect structures with PBEsol, and then, with r²SCAN, the best at each charge that the defect held. A relaxation stops, often at its first step in the second functional, once it is predicted to gain under 4 meV more in the first or 8 meV in the second, and that gain is counted. One that runs out of steps may have up to 50 meV left. The size correction (after Kumagai and Oba) uses a static permittivity of 8.8 to 10.8 by axis.", "Only the nearest neighbours are listed, so longer bonds may be left out.", "The remaining notes are on the crystal's structure and ground state.", "The gap in r²SCAN is typically 20 to 30% too narrow, by our tests."], "caution": "Some of these results are doubtful; see the notes after them.", "structure": {"cell": {"a": 5.542, "b": 19.794, "c": 6.881, "beta": 106.65}, "sites": [["Ba", "2e", 0.2433, 0.25, 0.3107], ["Y", "4f", 0.3011, 0.0389, 0.6182], ["Y", "4f", 0.3523, 0.6584, 0.0185], ["Si", "2e", 0.0644, 0.25, 0.7807], ["Si", "4f", 0.1968, 0.0608, 0.0956], ["Si", "4f", 0.2284, 0.6358, 0.4927], ["O", "2a", 0, 0, 0], ["O", "2e", 0.3559, 0.25, 0.9186], ["O", "2e", 0.8665, 0.25, 0.9142], ["O", "4f", 0.0184, 0.1837, 0.6304], ["O", "4f", 0.0437, 0.1284, 0.1151], ["O", "4f", 0.1031, 0.5635, 0.5188], ["O", "4f", 0.3624, 0.6735, 0.703], ["O", "4f", 0.3696, 0.0732, 0.9412], ["O", "4f", 0.3741, 0.0342, 0.3131], ["O", "4f", 0.4194, 0.6295, 0.3516]], "relaxed_in": "r²SCAN", "starting_structure": "a calculated one from the Materials Project"}, "values": {"host_band_gap_eV": 6.64, "stable_charges": [2, 1, -2], "further_charges_may_be_stable": true, "transition_levels": [{"charges": "+2/+1", "above_valence_band_eV": 1.05, "below_conduction_band_eV": 5.59}, {"charges": "+1/-2", "above_valence_band_eV": 1.26, "below_conduction_band_eV": 5.38}]}, "ground_state": {"method": "r²SCAN", "program": "our DFT code", "energy_above_hull_meV_per_atom": 0, "magnetic_order": "none"}, "notes_on_the_results": {"notes": ["VASP then ran HSE06 on five of the defect's structures and on the perfect cell, with the atoms held. Those are the states that were stable in r²SCAN or might become so, and the hybrid hasn't tested any other charge. The valence-band top is the perfect cell's highest level, moved by r²SCAN's step from its k-point to the true top, and the gap of 6.6 eV is HSE06's by our DFT code.", "As the Fermi level rises through the gap, the defect's charge goes from +2 to +1, then −2. (+2/+1) lies 1.05 eV above the valence-band top and 5.59 eV below the conduction-band bottom. (+1/−2) lies 1.26 eV above the valence-band top and 5.38 eV below the conduction-band bottom. It takes more than one electron at once, but there the charge 0 lies 0.07 eV higher and −1 lies 0.05 eV higher, so near that a negative U isn't shown.", "Counting from the valence-band top, the study from r²SCAN's energies, in the same gap, has (+2/−1) unsettled at 0.85 eV; (−1/−2) at 2.05 eV. That study's energy at a charge of −1 isn't plain r²SCAN's, whose self-interaction tends to spread a carrier. The trapped hole's energy is taken from its orbital, as calculated in the same structure without that carrier.", "At a charge of −2, its 8 nearest O (at first 2.68 to 3.11 Å away) move by up to 0.7 Å outwards. At a charge of +1, with one unpaired electron and 74% of the atoms' spin on one O, one O atom nearby moves 3.5 Å, into the empty site, and then has 1 O at 1.36 Å. At a charge of +2, one O atom nearby moves 3.2 Å, into the empty site, and then has 2 O at 1.46 Å.", "At a charge of 0, HSE06 leaves a force of 1.3 eV/Å, net of any in the perfect cell, on an atom of a localised state that misses being stable by 0.07 eV, so that state might gain up to some tenths of an eV by relaxing. With self-interaction taken out, the study in r²SCAN traps a hole 2.05 eV from the valence-band top, at a charge of −1. Methods can differ by half an eV or more on such a carrier, even on one structure.", "At a charge of 0 at least one starting structure didn't settle, or rearranged the whole cell, and is left out. At a charge of 0 or above, the vacancy's holes can bond the anions around it in many ways. So further starting structures brought those anions together, or moved one towards the empty site. The most promising new structures, if any, were also relaxed in r²SCAN, and count where it finds them clearly lower. A still lower one isn't ruled out.", "In the study in r²SCAN, the last hole at a charge of +2 is bound hardly more deeply, if at all, than one that traps itself in the perfect crystal, which gains 1.13 eV with its self-interaction avoided. So it may belong or pass to the host, and that charge may not be stable. HSE06 often makes so wide a gap too narrow, by a few tenths of an eV or, in the widest, by over 2 eV, so levels may lie further from one edge or both than is given, and one just inside the true gap may be missed."]}, "run_times": {"this_property": ["Our DFT code, r²SCAN single point (54 atoms, 12 k-points): 11 s on 16 vCPUs (AMD EPYC).", "Our DFT code, HSE06 single point with band energies (54 atoms, 10 k-points, bands at 2 k-points): 4.4 min on 32 vCPUs (AMD EPYC).", "Our DFT code, r²SCAN single point with band energies (54 atoms, 24 k-points, bands at 4 k-points): 20 s on 16 vCPUs (AMD EPYC).", "Our DFT code, r²SCAN DFPT Γ-point phonons, permittivity and Born charges with their ground state (54 atoms, 12 k-points, further k-points of its own for the field's response): 5.2 min on 16 vCPUs (AMD EPYC).", "pydefect, finite-size charge corrections, 46 runs: 2 to 6 s each on 4 vCPUs, summing to 2.5 min.", "Its runs, timed or not, include those on the perfect crystal, and the semilocal search for the defect's structures."]}}